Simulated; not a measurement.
{"formula": "AsSF", "space_group": "P2_1/m", "property": "point defect", "of": {"defect": "F vacancy"}, "method": {"name": "HSE06 supercell at one k-point, with the atoms held where r²SCAN+rVV10 left them after a search in PBEsol, and corrected for its size", "program": "VASP 6.6.1, with our DFT code for the band gap and the permittivities, and pydefect 0.10.1 for the correction", "known_error": "Seven anion vacancies' levels were 0.5 eV from measured ones on average."}, "notes": ["Charges from +1 to −3 were calculated, in a supercell of 48 atoms whose images lie 10.4 Å apart. There, at one mean-value k-point, away from Γ, VASP relaxed eleven defect structures with PBEsol, and then, with r²SCAN+rVV10, the best at each charge that the defect held. A relaxation stops, often at its first step in the second functional, once it is predicted to gain under 4 meV more in the first or 8 meV in the second, and that gain is counted. One that runs out of steps may have up to 50 meV left. The size correction (after Kumagai and Oba) uses a static permittivity of 3.9 to 9.7 by axis.", "Only the nearest neighbours are listed, so longer bonds may be left out.", "The remaining notes are on the crystal's structure and ground state.", "The gap in r²SCAN+rVV10 is typically 20 to 30% too narrow, by our tests."], "caution": "Some of these results are doubtful; see the notes after them.", "structure": {"cell": {"a": 4.668, "b": 3.266, "c": 8.117, "beta": 92.7}, "sites": [["As", "2e", 0.2366, 0.25, 0.1702], ["S", "2e", 0.764, 0.25, 0.6393], ["F", "2e", 0.6166, 0.25, 0.1407]], "relaxed_in": "r²SCAN+rVV10", "starting_structure": "a calculated one from the Alexandria database"}, "values": {"host_band_gap_eV": 3.45, "stable_charges": [1, 0, -1], "further_charges_may_be_stable": true, "transition_levels": [{"charges": "+1/0", "above_valence_band_eV": 1.35, "below_conduction_band_eV": 2.09}, {"charges": "0/-1", "above_valence_band_eV": 2.42, "below_conduction_band_eV": 1.02}]}, "ground_state": {"method": "r²SCAN+rVV10", "program": "our DFT code", "energy_above_hull_meV_per_atom": 54, "magnetic_order": "none"}, "notes_on_the_results": {"notes": ["VASP then ran HSE06 on four of the defect's structures and on the perfect cell, with the atoms held. Those are the states that were stable in r²SCAN or might become so, and the hybrid hasn't tested any other charge. The valence-band top is the perfect cell's highest level, moved by r²SCAN's step from its k-point to the true top, and the gap of 3.4 eV is HSE06's by our DFT code.", "The study in r²SCAN has these doubts. A charge more negative than −1 would be unusual for this defect, and isn't counted. Whether a charge more negative than −1 is stable isn't known, since that turns on an energy that this method can't give. The hybrid ran only on its structures, so a level beside a charge of −2 isn't settled here either.", "As the Fermi level rises through the gap, the defect's charge seems to go from +1 to 0, then −1, then −2. (+1/0) lies 1.35 eV above the valence-band top and 2.09 eV below the conduction-band bottom. (0/−1) lies 2.42 eV above the valence-band top and 1.02 eV below the conduction-band bottom. (−1/−2) isn't settled, and came out 3.03 eV above the valence-band top and 0.42 eV below the conduction-band bottom.", "Counting from the valence-band top, the study from r²SCAN+rVV10's energies, in the same gap, has (+1/0) at 1.23 eV; (0/−1) at 2.30 eV; (−1/−2) at 2.87 eV. Not all of that study's levels are settled.", "At a charge of +1, its nearest As (at first 1.80 Å away) moves about 0.6 Å outwards. At a charge of 0, with one unpaired electron and 72% of the atoms' spin on one As, its nearest As (at first 1.80 Å away) moves about 0.55 Å inwards. At a charge of −1, one As atom nearby moves 1.3 Å towards the site, and then has 2 S at 2.26 Å. At a charge of −2, with one unpaired electron and 55% of the atoms' spin on two As and one S, one As atom nearby moves 1.1 Å towards the site, and then has 2 S at 2.24 to 2.36 Å and 1 As at 2.68 Å, while one other As atom moves 0.9 Å towards the site.", "At a charge of −2 the defect has more electrons than its kind usually holds. The extra electrons may be trapped on the host's atoms beside it, and no run shows whether they would be lower if trapped far away.", "HSE06 often makes so wide a gap too narrow, by a few tenths of an eV or, in the widest, by over 2 eV, so levels may lie further from one edge or both than is given, and one just inside the true gap may be missed.", "The remaining notes are on the crystal's structure and ground state.", "The crystal's relaxation began in space group P-1 with 6 atoms in the primitive cell, and ended within 0.03 Å of the higher symmetry of space group P2_1/m.", "Started from a learned potential's guess instead, DFT relaxes the crystal into another form, with space group C2/m and 20.57 Å³ per atom, which is 5 meV per atom lower."]}, "run_times": {"this_property": ["Our DFT code, r²SCAN single point, 2 runs (6 atoms): 9 s (80 k-points) and 17 s (324 k-points) on 4 vCPUs (AMD EPYC).", "Our DFT code, r²SCAN single point with band energies, 3 runs (6 atoms, 80 k-points): from 10 s (bands at 75 k-points) to 12 s (bands at 60 k-points) on 4 vCPUs (AMD EPYC), summing to 33 s.", "Our DFT code, HSE06 single point with band energies (6 atoms, 80 k-points, bands at 6 k-points): 47 s on 16 vCPUs (AMD EPYC).", "Our DFT code, r²SCAN single point with band energies (6 atoms, 144 k-points, bands at 4 k-points): 13 s on 4 vCPUs (Intel Xeon).", "Our DFT code, r²SCAN DFPT Γ-point phonons, permittivity and Born charges with their ground state (6 atoms, 120 k-points, further k-points of its own for the field's response): 19 s on 16 vCPUs (AMD EPYC).", "pydefect, finite-size charge corrections, 15 runs: 1 to 5 s each on 4 vCPUs, summing to 35 s.", "Its runs, timed or not, include those on the perfect crystal, and the semilocal search for the defect's structures."]}}